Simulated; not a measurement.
{"series": "The ions of WOSₙ, in the gas", "what_changes": "the number of S ligands, n", "about": "These values are gathered from the members' own records, and the series may have further members that aren't given here. A pair of members is compared in the methods that have both. The methods disagree on it if two put it in opposite orders, each by more than any stated margin, and it's otherwise too close to tell if one is within that margin. Signs are counted likewise. A percentage is null where the mean size is within the margin. Agreement between methods doesn't show that they're right.", "quantities": [{"quantity": "the vertical ionisation energy, in eV", "methods_and_checks": ["Single points in PySCF, in a triple-zeta basis with diffuse functions (quadruple zeta for CCSD(T)), on ωB97X-D3(BJ) structures, with a shared spin–orbit shift and, unless the value is vertical, zero-point energy. A member may never have been made. The check that follows covers only the members that are marked as within it. On 24 measured vertical ionisation energies of transition metals' compounds (d⁰ and d¹⁰ halides and oxides, metallocenes and two carbonyls), ωB97M-V is off by a mean of 0.22 eV (2.3%), which passes the limit of 5% that was set beforehand, as do its trends."], "members": [{"member": "WO", "note": "The methods disagree on the spin of WO: the singlet is lower in r²SCAN-D4, by up to 0.03 eV. The relaxed WO is taken as the triplet in every method.", "ωB97M-V": 8.09, "PBE0-D3(BJ)": 7.76, "r²SCAN-D4": 7.59, "B2GP-PLYP-D3(BJ)": 7.89, "CCSD(T)": 7.95}, {"member": "WOS", "note": "The methods disagree on the spin of WOS: the triplet is lower in PBE0-D3(BJ), by up to 0.05 eV. The relaxed WOS is taken as the singlet in every method. In the reference determinant of B2GP-PLYP-D3(BJ), WOS⁺ at the neutral's structure is a mixture of spins (⟨S²⟩ is 1.15, against 0.75 for a pure doublet), which makes B2GP-PLYP-D3(BJ) less sure. Its own record has more doubts.", "ωB97M-V": 8.46, "PBE0-D3(BJ)": 8.36, "r²SCAN-D4": 8.37, "B2GP-PLYP-D3(BJ)": 8.44, "CCSD(T)": 8.24}, {"member": "WOS2", "note": "In the reference determinant of B2GP-PLYP-D3(BJ), WOS2⁺ at the neutral's structure is a mixture of spins (⟨S²⟩ is 0.99, against 0.75 for a pure doublet), which makes B2GP-PLYP-D3(BJ) less sure.", "ωB97M-V": 9.38, "PBE0-D3(BJ)": 9.3, "r²SCAN-D4": 9.23, "B2GP-PLYP-D3(BJ)": 9.5, "CCSD(T)": 9.38}], "agreement": {"margin": 0.05, "all methods": {"on_each_member's_sign": {"agree": 3, "disagree": 0}, "on_each_pair's_order": {"agree": 3, "disagree": 0}}, "PBE0-D3(BJ) against ωB97M-V": {"on_each_member's_sign": {"agree": 3, "disagree": 0}, "on_each_pair's_order": {"agree": 3, "disagree": 0}, "mean_difference": -0.17, "mean_absolute_difference_as_percent_of_the_mean_size": 2.0, "mean_absolute_difference_in_changes_between_members_as_percent_of_their_mean_size": 19.4}, "r²SCAN-D4 against ωB97M-V": {"on_each_member's_sign": {"agree": 3, "disagree": 0}, "on_each_pair's_order": {"agree": 3, "disagree": 0}, "mean_difference": -0.247, "mean_absolute_difference_as_percent_of_the_mean_size": 2.9, "mean_absolute_difference_in_changes_between_members_as_percent_of_their_mean_size": 31.8}, "B2GP-PLYP-D3(BJ) against ωB97M-V": {"on_each_member's_sign": {"agree": 3, "disagree": 0}, "on_each_pair's_order": {"agree": 3, "disagree": 0}, "mean_difference": -0.0333, "mean_absolute_difference_as_percent_of_the_mean_size": 1.3, "mean_absolute_difference_in_changes_between_members_as_percent_of_their_mean_size": 24.8}, "CCSD(T) against ωB97M-V": {"on_each_member's_sign": {"agree": 3, "disagree": 0}, "on_each_pair's_order": {"agree": 3, "disagree": 0}, "mean_difference": -0.12, "mean_absolute_difference_as_percent_of_the_mean_size": 1.4, "mean_absolute_difference_in_changes_between_members_as_percent_of_their_mean_size": 17.1}}}, {"quantity": "the adiabatic ionisation energy, in eV", "methods_and_checks": ["Single points in PySCF, in a triple-zeta basis with diffuse functions (quadruple zeta for CCSD(T)), on ωB97X-D3(BJ) structures, with a shared spin–orbit shift and, unless the value is vertical, zero-point energy. A member may never have been made. Each ion has the lowest form that any start reached. Other isomers weren't searched for, and may lie lower. The check that follows covers only the members that are marked as within it. On 23 measured adiabatic ionisation energies of transition metals' compounds (small oxides, carbonyls, Cp compounds and three monofluorides), ωB97M-V is off by a mean of 0.22 eV (2.9%), which passes the limit of 5% that was set beforehand, as do its trends."], "members": [{"member": "WO", "note": "The methods disagree on the spin of WO: the singlet is lower in r²SCAN-D4, by up to 0.03 eV. The relaxed WO is taken as the triplet in every method.", "ωB97M-V": 8.07, "PBE0-D3(BJ)": 7.74, "r²SCAN-D4": 7.58, "B2GP-PLYP-D3(BJ)": 7.88, "CCSD(T)": 7.96}, {"member": "WOS", "note": "The methods disagree on the spin of WOS: the triplet is lower in PBE0-D3(BJ), by up to 0.05 eV. The relaxed WOS is taken as the singlet in every method. In ωB97M-V, WOS is a mixture of spins (⟨S²⟩ is 0.66, against 0.00 for a pure singlet), and no energy is corrected for that. Its own record has more doubts.", "ωB97M-V": 8.39, "PBE0-D3(BJ)": 8.29, "r²SCAN-D4": 8.32, "B2GP-PLYP-D3(BJ)": 8.32, "CCSD(T)": 8.22}, {"member": "WOS2", "note": "WOS2⁺ has 1 new S–S contact at a bonding distance (2.07 Å). So this value isn't comparable with an intact ion's. The methods disagree on the form of WOS2⁺: another is lower in r²SCAN-D4 and B2GP-PLYP-D3(BJ), by up to 0.29 eV. In the reference determinant of B2GP-PLYP-D3(BJ), WOS2⁺ is a mixture of spins (⟨S²⟩ is 0.94, against 0.75 for a pure doublet), which makes B2GP-PLYP-D3(BJ) less sure.", "ωB97M-V": 9.12, "PBE0-D3(BJ)": 9.16, "r²SCAN-D4": 9.33, "B2GP-PLYP-D3(BJ)": 9.51, "CCSD(T)": 9.39}], "agreement": {"margin": 0.05, "all methods": {"on_each_member's_sign": {"agree": 3, "disagree": 0}, "on_each_pair's_order": {"agree": 3, "disagree": 0}}, "PBE0-D3(BJ) against ωB97M-V": {"on_each_member's_sign": {"agree": 3, "disagree": 0}, "on_each_pair's_order": {"agree": 3, "disagree": 0}, "mean_difference": -0.13, "mean_absolute_difference_as_percent_of_the_mean_size": 1.8, "mean_absolute_difference_in_changes_between_members_as_percent_of_their_mean_size": 35.2}, "r²SCAN-D4 against ωB97M-V": {"on_each_member's_sign": {"agree": 3, "disagree": 0}, "on_each_pair's_order": {"agree": 3, "disagree": 0}, "mean_difference": -0.117, "mean_absolute_difference_as_percent_of_the_mean_size": 3.0, "mean_absolute_difference_in_changes_between_members_as_percent_of_their_mean_size": 66.7}, "B2GP-PLYP-D3(BJ) against ωB97M-V": {"on_each_member's_sign": {"agree": 3, "disagree": 0}, "on_each_pair's_order": {"agree": 3, "disagree": 0}, "mean_difference": 0.0433, "mean_absolute_difference_as_percent_of_the_mean_size": 2.5, "mean_absolute_difference_in_changes_between_members_as_percent_of_their_mean_size": 55.2}, "CCSD(T) against ωB97M-V": {"on_each_member's_sign": {"agree": 3, "disagree": 0}, "on_each_pair's_order": {"agree": 3, "disagree": 0}, "mean_difference": -0.00333, "mean_absolute_difference_as_percent_of_the_mean_size": 2.2, "mean_absolute_difference_in_changes_between_members_as_percent_of_their_mean_size": 41.9}}}, {"quantity": "the adiabatic electron affinity, in eV", "methods_and_checks": ["Single points in PySCF, in a triple-zeta basis with diffuse functions (quadruple zeta for CCSD(T)), on ωB97X-D3(BJ) structures, with a shared spin–orbit shift and, unless the value is vertical, zero-point energy. A member may never have been made. Each ion has the lowest form that any start reached. Other isomers weren't searched for, and may lie lower. The check that follows covers only the members that are marked as within it. On 36 measured adiabatic electron affinities of transition metals' compounds (mostly oxides and carbonyls, with only two halides), ωB97M-V is off by a mean of 0.20 eV (9.8%), which passes the limit of 12% that was set beforehand, as do its trends."], "members": [{"member": "WO", "note": "It's within the check. The methods disagree on the spin of WO: the singlet is lower in r²SCAN-D4, by up to 0.03 eV. The relaxed WO is taken as the triplet in every method. The spin–orbit shift, which is only rough for a transition metal's ions, is 0.10 eV for this value.", "ωB97M-V": 0.99, "PBE0-D3(BJ)": 1.05, "r²SCAN-D4": 1.16, "B2GP-PLYP-D3(BJ)": 0.84, "CCSD(T)": 0.93}, {"member": "WOS", "note": "The methods disagree on the spin of WOS: the triplet is lower in PBE0-D3(BJ), by up to 0.05 eV. The relaxed WOS is taken as the singlet in every method. In ωB97M-V, WOS is a mixture of spins (⟨S²⟩ is 0.66, against 0.00 for a pure singlet), and no energy is corrected for that.", "ωB97M-V": 2.36, "PBE0-D3(BJ)": 2.33, "r²SCAN-D4": 2.19, "B2GP-PLYP-D3(BJ)": 2.07, "CCSD(T)": 2.25}, {"member": "WOS2", "ωB97M-V": 3.81, "PBE0-D3(BJ)": 3.66, "r²SCAN-D4": 3.62, "B2GP-PLYP-D3(BJ)": 3.41, "CCSD(T)": 3.61}], "agreement": {"margin": 0.05, "all methods": {"on_each_member's_sign": {"agree": 3, "disagree": 0}, "on_each_pair's_order": {"agree": 3, "disagree": 0}}, "PBE0-D3(BJ) against ωB97M-V": {"on_each_member's_sign": {"agree": 3, "disagree": 0}, "on_each_pair's_order": {"agree": 3, "disagree": 0}, "mean_difference": -0.04, "mean_absolute_difference_as_percent_of_the_mean_size": 3.4, "mean_absolute_difference_in_changes_between_members_as_percent_of_their_mean_size": 7.4}, "r²SCAN-D4 against ωB97M-V": {"on_each_member's_sign": {"agree": 3, "disagree": 0}, "on_each_pair's_order": {"agree": 3, "disagree": 0}, "mean_difference": -0.0633, "mean_absolute_difference_as_percent_of_the_mean_size": 7.4, "mean_absolute_difference_in_changes_between_members_as_percent_of_their_mean_size": 12.8}, "B2GP-PLYP-D3(BJ) against ωB97M-V": {"on_each_member's_sign": {"agree": 3, "disagree": 0}, "on_each_pair's_order": {"agree": 3, "disagree": 0}, "mean_difference": -0.28, "mean_absolute_difference_as_percent_of_the_mean_size": 11.7, "mean_absolute_difference_in_changes_between_members_as_percent_of_their_mean_size": 8.9}, "CCSD(T) against ωB97M-V": {"on_each_member's_sign": {"agree": 3, "disagree": 0}, "on_each_pair's_order": {"agree": 3, "disagree": 0}, "mean_difference": -0.123, "mean_absolute_difference_as_percent_of_the_mean_size": 5.2, "mean_absolute_difference_in_changes_between_members_as_percent_of_their_mean_size": 5.0}}}, {"quantity": "the peak of the total cross section for ionisation by electrons, in Å²", "methods_and_checks": ["The binary-encounter-Bethe (BEB) model, on PySCF's Hartree–Fock orbitals with its threshold moved to DFT's ionisation energy, or on G₀W₀'s levels from ωB97X-D3(BJ). Both have core potentials beyond Ne. On 1 measured peak cross section of a transition metal's compound, BEB on Hartree–Fock's levels is off by 0.30 Å² (2.0%), but that is too few to judge."], "members": [{"member": "WO", "note": "The methods disagree on the spin of WO: the singlet is lower in r²SCAN-D4, by up to 0.03 eV. The relaxed WO is taken as the triplet in every method.", "BEB on Hartree–Fock's levels": 6.37, "BEB on G₀W₀'s levels": 7.66}, {"member": "WOS", "note": "The methods disagree on the spin of WOS: the triplet is lower in PBE0-D3(BJ), by up to 0.05 eV. The relaxed WOS is taken as the singlet in every method. In ωB97M-V, WOS is a mixture of spins (⟨S²⟩ is 0.66, against 0.00 for a pure singlet), and no energy is corrected for that.", "BEB on Hartree–Fock's levels": 10.0, "BEB on G₀W₀'s levels": 11.0}, {"member": "WOS2", "BEB on Hartree–Fock's levels": 12.7, "BEB on G₀W₀'s levels": 14.5}], "agreement": {"BEB on G₀W₀'s levels against BEB on Hartree–Fock's levels": {"on_each_member's_sign": {"agree": 3, "disagree": 0}, "on_each_pair's_order": {"agree": 3, "disagree": 0}, "mean_difference": 1.36, "mean_absolute_difference_as_percent_of_the_mean_size": 14.1, "mean_absolute_difference_in_changes_between_members_as_percent_of_their_mean_size": 12.6}}}, {"quantity": "the mean static electronic polarisability, in Å³", "methods_and_checks": ["ωB97M-V without its VV10 term, in PySCF, with all electrons in x2c-TZVPPall and diffuse functions. The polarisability is the electronic part alone, from the dipole in small static fields. The check that follows covers only the members that are marked as within it. On 16 measured polarisabilities (of hydrides, halides, three metallocenes and OsO4), ωB97M-V is off by a mean of 0.31 Å³ (3.6%), which passes the limit of 6% that was set beforehand, as do its trends."], "members": [{"member": "WO", "note": "The methods disagree on the spin of WO: the singlet is lower in r²SCAN-D4, by up to 0.03 eV. The relaxed WO is taken as the triplet in every method.", "ωB97M-V": 9.79}, {"member": "WOS", "note": "The methods disagree on the spin of WOS: the triplet is lower in PBE0-D3(BJ), by up to 0.05 eV. The relaxed WOS is taken as the singlet in every method. In ωB97M-V, WOS is a mixture of spins (⟨S²⟩ is 0.66, against 0.00 for a pure singlet), and no energy is corrected for that.", "ωB97M-V": 11.4}, {"member": "WOS2", "ωB97M-V": 12.9}]}]}